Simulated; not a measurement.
{"material": "Fd-3m La₂Hf₂O₇(110) on Fm-3m Al(110)", "what": "A dielectric film's permittivity, and the inverse capacitance of its ideal interface, calculated in r²SCAN+rVV10", "check_against_measurements": "The interface capacitance from this method failed its check against measurements, so it is only an ideal, abrupt interface's and shouldn't be taken for a real device's. On six measured capacitors it did worse than guessing, being about 60 m²/F too low for two of amorphous Al₂O₃, for which sapphire stood in, and from 7 too low to 9 too high for the others. The permittivities were far better than guessing, but also missed the bars that were set beforehand: the static one through a few crystals with soft modes, and the electronic one narrowly.", "cell": {"method": "Both lattices are from r²SCAN+rVV10 in VASP, and the electrode is strained to fit the film. This is the pair's smallest fit, whose faces needn't be those that would grow. The learned potential PET-MAD, with D3's dispersion, relaxed 32 placings and chose the endings and how the two lie. r²SCAN+rVV10 in our DFT code then relaxed the stack to 0.01 eV/Å, within any symmetry that it nearly had, and with the electrode's last 3 Å held where that potential left it. The DFT runs have no spin. It wasn't searched for unstable modes, and nothing tests whether the two would react.", "film": {"bulk_lattice_lengths_A": [10.736, 10.736, 10.736], "atoms": 132, "thickness_between_outer_atoms_A": 23.3, "plane_at_the_interface_before_relaxing": "1 La and 1 Hf and 2 O"}, "electrode": {"bulk_lattice_lengths_A": [3.978, 3.978, 3.978], "atoms": 56, "thickness_between_outer_atoms_A": 9.1, "plane_at_the_interface_before_relaxing": "8 Al", "strain_in_the_plane": "−4.6% and −4.6%"}, "shortest_distance_across": "1.78 Å, from the electrode's Al to the film's O"}, "definitions": "The permittivity is along the film's normal. For a film of thickness t, 1/C per area is t/(ε ε₀) plus this one interface's inverse capacitance, and a capacitor's other interface adds its own. t counts from where the film would begin if all its atoms had the density of its middle, and each Å by which that plane is moved into the film adds 11.29/ε m²/F. A negative value only means that the film acts thinner than t. The added oxide thickness is the same quantity in Å of SiO₂. The electrode's imperfect screening is included. A small part of that, the Fermi level's rise within its bands, was worked out from its levels outside the program. Here t counts from 2.07 Å above the electrode's highest atom. Our DFT code's own output counts t from the input's dielectric_boundary, midway between the two sides, and lacks that small part, so it prints another value.", "with_relaxed_ions": {"method": "r²SCAN+rVV10, on 4×3 k-points with 0.15 eV of Gaussian smearing. A charged sheet over the film draws in 3×10¹² electrons per cm², and the values come from a straight line through the potential's change in the film. The ions relax in its field, at 0 K, with the film free along its normal and in shear but clamped in its plane. Constant forces cancel those that the first relaxation left.", "program": "Our DFT code (PAW, 500 eV)", "known_error": "The permittivity was a median of 4% from measurements at room temperature, on 39 crystals, but four of the five measured above 30 came out 18 to 110% too high. The inverse capacitance failed its check, and in trials on about 40 stacks a thicker film, a tighter relaxation or an electrode's finer k-mesh moved it by up to 0.8 m²/F, but for one that then fell into another structure.", "warnings": ["Some of these results are doubtful; see the notes after them."], "errors_from_the_lines_bend_and_any_leak_alone": {"permittivity": 0.3, "inverse_capacitance_m2_per_F": 0.06}, "static_permittivity": 25.0, "inverse_interface_capacitance_m2_per_F": 2.5, "added_oxide_thickness_A": 0.9, "notes_on_the_results": {"warnings": ["The gate stack's results may be inaccurate because the permittivity varies by 1.1% near the middle of the film. Use a thicker film of one material."]}}, "with_frozen_ions": {"method": "r²SCAN+rVV10, on 4×3 k-points with 0.15 eV of Gaussian smearing. A charged sheet over the film draws in 3×10¹² electrons per cm², and the values come from a straight line through the potential's change in the film. The ions are frozen.", "program": "Our DFT code (PAW, 500 eV)", "known_error": "The permittivity was 5% too high on average, against 36 measured crystals. This inverse capacitance wasn't compared with measurements. A k-mesh twice as fine moved it by up to 0.3 m²/F on ten electrodes. VASP repeated it within 0.5 on five of the six stacks that had a value in both codes.", "errors_from_the_lines_bend_and_any_leak_alone": {"permittivity": 0.01, "inverse_capacitance_m2_per_F": 0.08}, "electronic_permittivity": 4.33, "inverse_interface_capacitance_m2_per_F": 4.4, "added_oxide_thickness_A": 1.5}, "bulk_crystal": {"method": "The dielectric response of the film's bulk crystal in r²SCAN+rVV10, along the film's normal, at 0 K and in a fixed cell", "program": "our DFT code", "known_error": "Against measurements, the electronic value was 5% too high on average (41 crystals). The static one was a median of 5% off (43), but up to 60% too high where a mode is soft, and over three times too high in rutile.", "pressure_at_this_lattice_GPa": 0.4, "static_permittivity": 24.9, "electronic_permittivity": 4.33}, "structure": {"about": "As relaxed above. The first 132 atoms are the film's.", "cell_in_the_plane_A": [[7.592, 0.0], [0.0, 10.736]], "symbols": "O O La Hf O O La La Hf Hf O O O O O O O O O O La La Hf Hf O O O O La La Hf Hf O O O O O O O O O O La La Hf Hf O O O O La La Hf Hf O O O O O O O O O O La La Hf Hf O O O O La La Hf Hf O O O O O O O O O O La La Hf Hf O O O O La La Hf Hf O O O O O O O O O O La La Hf Hf O O O O La La Hf Hf O O O O O O O O La Hf O O Al Al Al Al Al Al Al Al Al Al Al Al Al Al Al Al Al Al Al Al Al Al Al Al Al Al Al Al Al Al Al Al Al Al Al Al Al Al Al Al Al Al Al Al Al Al Al Al Al Al Al Al Al Al Al Al", "positions_A": "2.11 2.79 40.07; 5.49 2.79 40.07; 7.60 4.24 39.87; 3.80 3.90 39.73; 5.28 5.41 39.53; 2.32 5.41 39.53; 5.71 1.40 38.09; 1.89 1.40 38.09; 5.61 6.58 37.92; 1.99 6.58 37.92; 7.60 2.97 38.04; 3.80 0.18 38.03; 3.80 7.50 37.99; 0.00 6.14 38.28; 3.80 3.24 37.92; 0.00 10.61 38.02; 5.40 5.35 36.41; 6.06 8.11 36.60; 1.54 8.11 36.60; 2.20 5.35 36.41; 3.80 9.40 36.35; 7.60 3.90 35.96; 3.80 3.99 35.98; 7.60 9.51 36.29; 2.24 2.70 35.73; 1.58 10.74 35.74; 6.02 10.74 35.74; 5.36 2.70 35.73; 1.88 6.82 34.20; 5.72 6.82 34.20; 1.91 1.32 34.19; 5.69 1.32 34.19; 3.80 8.12 34.29; 7.60 5.43 34.20; 7.60 2.22 34.20; 3.80 0.54 34.15; 7.60 8.59 34.27; 3.80 4.95 34.19; 1.57 10.75 32.63; 2.24 2.71 32.65; 5.36 2.71 32.65; 6.03 10.75 32.63; 7.60 4.10 32.28; 3.80 9.45 32.37; 0.00 9.41 32.35; 3.80 4.05 32.29; 6.04 8.07 32.00; 5.36 5.40 31.96; 2.24 5.40 31.96; 1.56 8.07 32.00; 5.70 1.37 30.42; 1.90 1.37 30.42; 5.69 6.74 30.41; 1.91 6.74 30.41; 7.60 2.72 30.40; 3.80 10.76 30.43; 3.80 7.61 30.42; 0.00 5.89 30.41; 3.80 3.20 30.40; 0.00 10.27 30.43; 5.36 5.41 28.85; 6.03 8.09 28.86; 1.57 8.09 28.86; 2.24 5.41 28.85; 3.80 9.42 28.54; 0.00 4.05 28.49; 3.80 4.06 28.50; 0.00 9.43 28.53; 2.24 2.72 28.17; 1.56 10.78 28.18; 6.04 10.78 28.18; 5.36 2.72 28.17; 1.90 6.75 26.61; 5.70 6.75 26.61; 1.90 1.38 26.62; 5.70 1.38 26.62; 3.80 8.09 26.63; 0.00 5.40 26.60; 0.00 2.24 26.61; 3.80 0.52 26.61; 0.00 8.57 26.62; 3.80 4.92 26.61; 1.56 0.04 25.05; 2.25 2.71 25.04; 5.35 2.71 25.04; 6.04 0.04 25.05; 0.00 4.07 24.68; 3.80 9.46 24.74; 0.00 9.42 24.72; 3.80 4.05 24.69; 6.03 8.09 24.38; 5.36 5.40 24.39; 2.24 5.40 24.39; 1.57 8.09 24.38; 5.67 1.44 22.83; 1.93 1.44 22.83; 5.71 6.71 22.83; 1.89 6.71 22.83; 7.60 2.74 22.78; 3.80 0.04 22.82; 3.80 7.59 22.81; 0.00 5.90 22.86; 3.80 3.22 22.79; 0.00 10.28 22.80; 5.37 5.39 21.30; 6.04 8.08 21.27; 1.56 8.08 21.27; 2.23 5.39 21.30; 3.80 9.26 21.03; 0.00 4.07 20.76; 3.80 4.14 20.79; 0.00 9.36 20.97; 2.24 2.75 20.53; 1.62 10.75 20.61; 5.98 10.75 20.61; 5.36 2.75 20.53; 1.94 6.71 18.93; 5.66 6.71 18.93; 1.82 1.30 19.14; 5.78 1.30 19.14; 3.80 8.31 18.94; 0.00 5.55 19.07; 7.60 2.18 19.03; 3.80 0.98 18.71; 0.00 8.56 19.02; 3.80 5.20 19.05; 1.49 10.67 17.67; 6.11 10.67 17.67; 3.80 9.80 17.14; 0.00 9.37 17.22; 5.95 8.03 16.81; 1.65 8.03 16.81; 1.90 10.50 6.00; 0.00 1.10 7.45; 5.70 10.50 8.96; 0.00 1.10 10.42; 5.67 10.48 11.89; 0.00 1.17 13.26; 5.82 10.57 14.65; 5.70 10.50 6.00; 3.80 1.10 7.45; 1.90 10.50 8.96; 3.80 1.10 10.41; 1.93 10.48 11.89; 3.80 1.13 13.41; 1.78 10.57 14.65; 1.90 2.44 6.00; 0.00 3.79 7.45; 5.70 2.45 8.96; 0.00 3.80 10.43; 5.67 2.46 11.86; 0.00 3.79 13.35; 5.73 2.45 14.90; 5.70 2.44 6.00; 3.80 3.79 7.45; 1.90 2.45 8.96; 3.80 3.80 10.42; 1.93 2.46 11.86; 3.80 3.78 13.42; 1.87 2.45 14.90; 1.90 5.13 6.00; 0.00 6.47 7.45; 5.70 5.13 8.96; 0.00 6.48 10.44; 5.67 5.14 11.93; 0.00 6.44 13.48; 5.73 5.04 14.94; 5.70 5.13 6.00; 3.80 6.47 7.45; 1.90 5.13 8.96; 3.80 6.47 10.41; 1.93 5.14 11.93; 3.80 6.46 13.60; 1.87 5.04 14.94; 1.90 7.81 6.00; 0.00 9.16 7.45; 5.70 7.82 8.96; 0.00 9.14 10.44; 5.65 7.80 11.95; 0.00 9.08 13.42; 5.77 7.75 15.06; 5.70 7.81 6.00; 3.80 9.16 7.45; 1.90 7.82 8.96; 3.80 9.15 10.41; 1.95 7.80 11.95; 3.80 9.12 13.62; 1.83 7.75 15.06"}, "run_times": ["structure search with the learned potential PET-MAD and D3 (188 atoms): 583 s on 16 vCPUs (AMD EPYC).", "r²SCAN+rVV10 relaxation of the stack in our DFT code (188 atoms): 1,217 s on 16 vCPUs (AMD EPYC).", "r²SCAN+rVV10 gating of the stack with frozen ions in our DFT code (188 atoms): 786 s on 32 vCPUs (AMD EPYC).", "r²SCAN+rVV10 gating of the stack with relaxed ions in our DFT code (188 atoms): 5,011 s on 60 vCPUs (Intel Xeon).", "r²SCAN+rVV10 dielectric response of the bulk crystal in our DFT code (22 atoms): 177 s on 16 vCPUs (AMD EPYC)."]}